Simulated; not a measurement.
{"formula": "B2CS", "space_group": "I-42d", "property": "surface energy and band edges", "of": {"face": "(1 0 1)", "terminations": ["B, with C at 0.22 Å beneath it as cut", "S, with B at 0.46 Å beneath it as cut"]}, "method": {"name": "r²SCAN on a slab", "program": "dft"}, "notes": ["The cut breaks 15.7 B–S (1.96 Å) and 5.2 B–C (1.65 Å) bonds per nm², for the two new faces together.", "The slab's two sides differ, so its energy and stress are their means, and any pair of numbers is in the order of the terminations.", "The slab is bare and stoichiometric. A learned potential (PET-OMat) chose its cut.", "The remaining notes are on the crystal's structure and ground state.", "The gap in r²SCAN is typically 20 to 30% too narrow, by our tests."], "caution": "Some of these results are doubtful; see the notes after them.", "values": {"mean_surface_energy_J_per_m2": null, "ionisation_energy_eV": null, "electron_affinity_eV": null}, "structure": {"cell": {"a": 4.149, "c": 8.201}, "sites": [["B", "8d", 0.1853, 0.25, 0.125], ["C", "4a", 0, 0, 0], ["S", "4b", 0, 0, 0.5]], "relaxed_in": "r²SCAN", "starting_structure": "a calculated one from the Alexandria database", "slab": {"atoms": 40, "thickness_A": 18.5, "surface_cell": {"a": 4.15, "b": 5.04, "gamma": 114.3}}}, "ground_state": {"method": "r²SCAN", "program": "dft", "energy_above_hull_meV_per_atom": 75, "magnetic_order": "none"}, "notes_on_the_results": {"notes": ["As cut, the slab has an electric field inside, from a polar cut or from charge that passes between its sides, and it wasn't relaxed. Another termination of this face needn't have one. Such a field tilts a slab's levels, and makes its energy depend on its thickness. So its figures are unreliable, and none is given as a value."], "on_the_method": {"known_error": "None applies, since it gives no value."}}, "run_times": {"this_property": ["The learned potential PET-OMat, first guess at the structure, which DFT may not use (8 atoms): 8 s on 4 vCPUs (Intel Xeon).", "The learned potential PET-OMat, screening and relaxations of candidate slabs, 4 runs (at most 128 atoms): from 55 s (1 face) to 12 min (13 faces) on 16 vCPUs (AMD EPYC), summing to 18 min.", "r²SCAN relaxation in a fixed cell, 2 runs (cell with vacuum): 44 s (32 atoms, 16 k-points, 6 steps) and 1.9 min (56 atoms, 8 k-points, 8 steps) on 4 vCPUs (Intel Xeon).", "r²SCAN relaxation in a fixed cell, 6 runs (cell with vacuum): from 21 s (48 atoms, 16 k-points, 4 steps) to 92 s (80 atoms, 40 k-points, 10 steps) on 16 vCPUs, summing to 5.5 min.", "r²SCAN single point, 12 runs: from 3 s (8 atoms, 144 k-points) to 3.4 min (56 atoms, 70 k-points, cell with vacuum) on 4 vCPUs, summing to 10 min.", "r²SCAN single point, 15 runs: from 8 s (48 atoms, 12 k-points, cell with vacuum) to 3.4 min (88 atoms, 70 k-points, cell with vacuum) on 16 vCPUs, summing to 15 min.", "r²SCAN single point with band energies, 2 runs (cell with vacuum): 32 s (48 atoms, 16 k-points, bands at 38 k-points) and 1.9 min (88 atoms, 70 k-points, bands at 21 k-points) on 16 vCPUs (AMD EPYC).", "r²SCAN single point with band energies, 2 runs (8 atoms, bands at 1 k-point): 3 s (147 k-points) and 3 s (5×5×5 k-mesh) on 4 vCPUs (Intel Xeon).", "HSE06 single point with band energies (8 atoms, 147 k-points, bands at 1 k-point): 6 s on 16 vCPUs (AMD EPYC).", "HSE06 single point, 3 runs (cell with vacuum): from 26 s (32 atoms, 9 k-points) to 60 s (56 atoms, 10 k-points) on 16 vCPUs, summing to 2.3 min.", "Together these used 13 vCPU-hours.", "These runs were for 6 cuts of its faces together."]}}